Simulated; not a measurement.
{"formula": "CsAgMgTe2", "space_group": "I-4m2", "property": "band gap under pressure", "method": {"name": "r²SCAN+rVV10, from cells of slightly less and more volume with the shape and atoms relaxed, at 0 K", "program": "dft", "known_error": "In our tests of r²SCAN on nine mostly stiff crystals without moments, the gap's dE/d ln V was on average 1.0 eV from the measured one and its dE/dP 7 meV per GPa, though a soft crystal's error per GPa can be many times that."}, "notes": ["The slopes leave out spin–orbit coupling, which can change them.", "The remaining notes are on the crystal's structure and ground state.", "r²SCAN+rVV10 puts Cu's and Ag's filled d levels too high, so such a compound's gap is typically 0.6 to 1.1 eV too narrow, and can close.", "With spin–orbit coupling a gap in r²SCAN+rVV10 is usually too narrow, so it needn't be nearer the real one than the gap without."], "structure": {"cell": {"a": 4.568, "c": 15.754}, "sites": [["Cs", "2a", 0, 0, 0], ["Ag", "2c", 0, 0.5, 0.25], ["Mg", "2d", 0, 0.5, 0.75], ["Te", "4e", 0, 0, 0.3583]], "relaxed_in": "r²SCAN+rVV10", "starting_structure": "a guess, made by putting other elements into another crystal's structure, and relaxing or resizing it with learned potentials"}, "values": {"gap_slope_with_pressure_meV_per_GPa": 109, "gap_slope_with_log_volume_eV": -2.68, "least_direct_gap_slope_with_log_volume_eV": -2.68, "hydrostatic_bulk_modulus_GPa": 24.6}, "ground_state": {"method": "r²SCAN+rVV10", "program": "dft", "energy_above_hull_meV_per_atom": 0, "band_gap_eV": 2.24, "band_gap_with_spin_orbit_eV": 2.04, "magnetic_order": "none"}, "notes_on_the_results": {"notes": ["With 2% less and more volume (steps of 0.02 in ln V), and the shape and atoms relaxed, the pressure changes by +0.52 and −0.47 GPa, which is a bulk modulus of 24.6 GPa. Each 1% of volume changes a by 0.28% and c by 0.44%.", "The r²SCAN+rVV10 gap changes by +54 meV when squeezed and by −53 meV when stretched, so dE/d ln V is −2.68 eV and dE/dP is 109.1 meV per GPa.", "The gap stays direct, so the least direct gap has nearly the same slope."]}, "run_times": {"this_property": ["r²SCAN+rVV10 relaxation in a fixed cell, 5 runs (5 atoms, 243 k-points): from 14 s (1 step) to 23 s (3 steps) on 4 vCPUs (Intel Xeon), summing to 98 s.", "r²SCAN+rVV10 single point with band energies, 3 runs (5 atoms, 75 k-points, bands at 39 k-points): 13 to 16 s each on 4 vCPUs (Intel Xeon), summing to 45 s.", "Together these used 9.5 vCPU-minutes."]}}